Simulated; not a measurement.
{"material": "Hf0.5Zr0.5O2 with Be on 9.38% of the cation sites and compensating vacancies on 4.69% of the O sites, stress-free", "series": ["Hf0.5Zr0.5O2 with 3 X on cation sites and 3 anion vacancies, in a cell of 32 formula units, stress-free: the element X changes", "Hf0.5Zr0.5O2 with n Be on cation sites and n anion vacancies, in a cell of 32 formula units, stress-free: the number n changes", "Fluorite oxides with 3 Be on cation sites and 3 anion vacancies, in a cell of 32 formula units, stress-free: the host changes"], "method": "Plane-wave PAW DFT in our DFT code, with static nuclei, in a neutral periodic cell of 32 formula units, Zr15Hf14Be3O61. Structures were searched with the learned potential PET-MAD, which also proposed the steps, and relaxed on r²SCAN+rVV10's forces at the k-point (¼, ¼, ¼). Values in r²SCAN, PBEsol and LDA are each relaxed again in that functional, on its own lattice, and HSE06's are single points on the r²SCAN+rVV10 structures. Energies, gaps and charges are taken on four k-points that include Γ, after a search for lower electronic states, which also tries spin in the main method, and in the others if the gap is narrow. A gap is between the last filled and the first empty level there, a defect's included. The smooth cutoff is centred at 570 eV, or 510 eV in HSE06. The cell's edges are free and its angles held. The polar phase's long axis is a, its polar and spacer layers alternate along b, and its polar axis is c. Space groups are those of the pure oxides. The starting state was tested for a plateau by relaxing its atoms further, towards 0.001 eV/Å, and then its cell if they moved, and any fall of over 0.5 meV per formula unit was kept. The reversed states and any minimum on a route weren't tested so. The cations are in one fixed quasi-random arrangement. Coordinations are Hoppe's effective ones, with their weighted bond lengths. The dopants' and vacancies' sites aren't searched again in the reversed state, so it can differ in energy. Uniform reversal is a climbing elastic band on which the rows of anions along c are held in step, as is the ions' net shift along a and b. The atoms are otherwise free. A barrier is its top over the starting state. That top wasn't tested for a second unstable direction, so a lower way may lie beside it. The polarisation is half the charge that a reversal moves along c, by Berry phases. Those phases, and the images' and the reversed state's energies, are at (¼, ¼, ¼). The steepest slope is the field along c at which the band's own path would run downhill throughout. Nothing is relaxed in a field, so it only estimates the intrinsic coercive field. Real films switch by nuclei and moving walls, at lower fields.", "known_errors": ["The checks against measurements give mean differences, for r²SCAN+rVV10 unless another method is named. Our marks were set beforehand. A value's is in brackets, and changes between compositions or stresses have to be within 50% of their size, with 80% going the right way.", "The polarisation by the tetragonal route, against spontaneous ones inferred from Y-doped HfO2 films: 12% off on 3 values (mark 20%). This met our marks.", "That polarisation, against √3 times the remanent one of (111) HfO2 films with Ce, Y or Zr: 2.1 times as large on 5 values (mark 20%); the changes are 46% off; 2 of 2 go the right way. This missed our marks. A remanent value counts only the part of a film that is polar and switches.", "The steepest slope of a uniform reversal's energy against its polarisation, on the route where it's least, against the coercive fields along c of (111) HfO2 films with Ce, Y or Zr: 7.7 times as large on 5 values (mark 50%). This missed our marks. Films switch by nuclei and moving walls.", "Barriers have no measured values. Other dopants weren't checked, nor the effects of vacancies or strain.", "VASP's r²SCAN+rVV10 differs by 4% on 22 barriers (of 74 meV per formula unit on average).", "In undoped crystals, on 24 barriers (of 106 meV per formula unit on average), the differences from the RPA are 5% for r²SCAN+rVV10, 7% for r²SCAN, 5% for PBEsol, 9% for LDA and 12% for HSE06.", "The free path is searched twice, the second time harder, and the lower sound one is kept. ", "Our DFT code warns that the Berry phases' mesh is coarse, but 2×2×4 k-points changed 15 polarisations by 0.3% at most.", "Another quasi-random arrangement of the dopants changed 48 uniform barriers by 11% on average, and 37 meV per formula unit at most."], "starting_state": {"r²SCAN+rVV10": {"a_b_c_A": [5.231, 5.005, 5.073], "volume_per_cation_site_A3": 33.21, "by_element": {"Be": {"coordination": 3.3, "bond_A": 1.628, "bader_charge_e": 1.76}, "Hf": {"coordination": 6.5, "bond_A": 2.116, "bader_charge_e": 2.72}, "Zr": {"coordination": 6.5, "bond_A": 2.132, "bader_charge_e": 2.68}, "O": {"coordination": 3.0, "bond_A": 2.054, "bader_charge_e": -1.37}}, "mean_anion_shifts_from_fluorite_A": {"tetragonal_along_a": 0.337, "polar_along_c": 0.223, "antipolar_along_c": 0.305}}, "gap_eV": {"r²SCAN+rVV10": 4.32, "HSE06": 5.46}}, "uniform_reversal": {"by the tetragonal structure": {"motion": "The threefold oxygens go back through their fluorite sites, and the same layers end polar.", "no_band_to_a_reversed_state": "In r²SCAN+rVV10 the reversed state distorted past our own limits for counting it as that phase, or changed its variant. It ended 0.38 Å rms from the pure polar phase, with 7 atoms over 0.7 Å from its sites, and 43% of the way to the tetragonal phase.", "r²SCAN+rVV10": {"tetragonal_minimum": "a distorted one, in which only 33% of the Hf and Zr that could have eight bonds keep them", "anions'_mean_travel_against_the_cations_A": 0.213, "effective_charge_of_an_anion_over_that_travel_e": -2.03, "images": {"charge_switched_uC_per_cm2": [0.0, 6.7, 12.2, 17.4, 25.2, 33.0, 39.8], "energy_meV_per_formula_unit": [0.0, 18.9, 47.2, 56.0, 43.4, 18.2, 3.8], "largest_force_left_eV_per_A": 0.03}}, "top": {"r²SCAN+rVV10": {"a_b_c_A": [5.225, 5.037, 5.064], "volume_per_cation_site_A3": 33.32, "by_element": {"Be": {"coordination": 3.8, "bond_A": 1.683, "bader_charge_e": 1.77}, "Hf": {"coordination": 6.3, "bond_A": 2.114, "bader_charge_e": 2.71}, "Zr": {"coordination": 6.2, "bond_A": 2.12, "bader_charge_e": 2.68}, "O": {"coordination": 2.9, "bond_A": 2.054, "bader_charge_e": -1.37}}, "mean_anion_shifts_from_fluorite_A": {"tetragonal_along_a": 0.325, "polar_along_c": 0.129, "antipolar_along_c": 0.155}}, "gap_eV": {"r²SCAN+rVV10": 4.18, "HSE06": 5.3}}}, "with the layers changing roles": {"motion": "The spacer layers turn polar as the polar ones turn into spacers. Halfway is the Pbcn structure, or the tetragonal one where the antipolar shift vanishes.", "no_band_to_a_reversed_state": "In r²SCAN+rVV10 the reversed state relaxed to a structure nearer to the tetragonal phase. It ended 0.42 Å rms from the pure tetragonal phase, with 9 atoms over 0.7 Å from its sites, and 19% of the way to the antipolar phase."}, "across the cation planes": {"motion": "The threefold oxygens go on through a plane of cations, by the Pbcm structure. That moves charge the opposite way to the other two routes.", "no_band_to_a_reversed_state": "In r²SCAN+rVV10 the reversed state distorted past our own limits for counting it as that phase, or changed its variant. It ended 0.40 Å rms from the pure polar phase, with 9 atoms over 0.7 Å from its sites, and 33% of the way to the antipolar phase."}}, "run_times": ["tighter r²SCAN+rVV10 relaxations of the phases in our DFT code, 12 runs (93 atoms): 44 to 284 s each on 8 vCPUs (AMD EPYC, Intel Xeon).", "one route's r²SCAN+rVV10 relaxations and elastic bands in our DFT code, with starts and steps from PET-MAD, 3 runs (93 atoms): 608 to 1,562 s each on 8 vCPUs (AMD EPYC).", "r²SCAN+rVV10 single points in our DFT code, with a search for lower electronic states and Bader charges (93 atoms): 785 s on 16 vCPUs (AMD EPYC).", "the phases, bands and saddle relaxed again in r²SCAN, in our DFT code, with steps from PET-MAD (93 atoms): 247 s on 8 vCPUs (AMD EPYC).", "tighter r²SCAN relaxations of the phases in our DFT code (93 atoms): 710 s on 8 vCPUs (Intel Xeon).", "r²SCAN single points in our DFT code, with a search for lower electronic states (93 atoms): 216 s on 16 vCPUs (AMD EPYC).", "the phases, bands and saddle relaxed again in PBEsol, in our DFT code, with steps from PET-MAD (93 atoms): 167 s on 8 vCPUs (AMD EPYC).", "tighter PBEsol relaxations of the phases in our DFT code (93 atoms): 547 s on 8 vCPUs (Intel Xeon).", "PBEsol single points in our DFT code, with a search for lower electronic states (93 atoms): 55 s on 16 vCPUs (AMD EPYC).", "the phases, bands and saddle relaxed again in LDA, in our DFT code, with steps from PET-MAD (93 atoms): 322 s on 8 vCPUs (AMD EPYC).", "tighter LDA relaxations of the phases in our DFT code (93 atoms): 112 s on 8 vCPUs (AMD EPYC).", "LDA single points in our DFT code, with a search for lower electronic states (93 atoms): 54 s on 16 vCPUs (AMD EPYC).", "HSE06 single points in our DFT code, with a search for lower electronic states (93 atoms): 39 s on one H200.", "r²SCAN+rVV10 single points in our DFT code, with a search for lower electronic states and Berry phases (93 atoms): 256 s on 16 vCPUs (Intel Xeon).", "r²SCAN+rVV10 single points in our DFT code, with a search for lower electronic states, 2 runs (93 atoms): 138 to 145 s each on 16 vCPUs (AMD EPYC)."]}